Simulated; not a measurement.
{"series": "Ru(chd)* → Ru* + chd* (chd is 1,3-cyclohexadiene, C6H8) on RuAl(100)", "what_changes": "the layer that covers the face", "about": "These values are gathered from the members' own records, and the series may have further members that aren't given here. A pair of members is compared in the methods that have both. The methods disagree on it if two put it in opposite orders, each by more than any stated margin, and it's otherwise too close to tell if one is within that margin. Signs are counted likewise. A percentage is null where the mean size is within the margin. Agreement between methods doesn't show that they're right.", "quantities": [{"quantity": "the top above the reactants, in eV", "methods_and_checks": ["Plane-wave PAW DFT. rev-vdW-DF2 made the structures and vibrations, from starts that learned potentials proposed, and r²SCAN+rVV10, optB88-vdW and RPBE are single points on those structures. optB88-vdW is close kin to rev-vdW-DF2, so their agreement shows little. RPBE has no dispersion, so it binds large fragments too weakly, to the slab and to each other. A star marks what is adsorbed. Energies are electronic, with no zero-point energy unless they say so. PET-MAD ran with D3 dispersion. A covered cell keeps its whole layer, and no barrier to getting through that is counted. Against 15 barriers of small molecules on Ru, Rh, Ir and NiAl, derived from measurements (three are those of functionals that match molecular beams, one of them RPBE), the mean absolute error was 0.41 eV (46% of the mean size) in rev-vdW-DF2, 0.50 (55%) in r²SCAN+rVV10, 0.35 (39%) in optB88-vdW and 0.16 (18%) in RPBE. On average rev-vdW-DF2 put the 7 from the gas 0.56 eV (77%) too low, the 5 splittings on the surface 0.29 eV (31%) too low and the 3 recombinations 0.28 eV (22%) too high. In rev-vdW-DF2, 29 differences between them of over 0.2 eV (0.87 on average) were 58% off, and 86% had the right sign. So rev-vdW-DF2 missed our pass mark (0.2 eV and 25%, with differences under 50% off and 85% right in sign). RPBE met it. Trends between faces are barely tested. No measured case had a halogen, a precursor or a large ligand, or was on Mo or a silicide. That check is of clean faces. Among spectators only two values were checked, water's binding among O on Ru and CO's barrier to burning among O on Rh (with 0.44 of a layer, against the measured 0.5), and the mean absolute error was 0.18 eV (20% of the mean size) in rev-vdW-DF2, 0.33 (37%) in r²SCAN+rVV10, 0.18 (21%) in optB88-vdW and 0.27 (30%) in RPBE. These are too few for a pass."], "members": [{"member": "none", "note": "On the lowest proposed path DFT couldn't converge this step's saddle, so the barrier is only an estimate, which may be too high or too low.", "rev-vdW-DF2": 1.69, "r²SCAN+rVV10": 1.98, "optB88-vdW": 1.58, "RPBE": 1.76}, {"member": "Al*, 10 in the cell, or 9.3 a nm²", "note": "On the lowest proposed path DFT couldn't converge this step's saddle, so the barrier is only an estimate, which may be too high or too low.", "rev-vdW-DF2": 2.03, "r²SCAN+rVV10": 2.24, "optB88-vdW": 1.84, "RPBE": 1.78}], "agreement": {"margin": 0.05, "all methods but RPBE": {"on_each_member's_sign": {"agree": 2, "disagree": 0}, "on_each_pair's_order": {"agree": 1, "disagree": 0}}, "all methods": {"on_each_member's_sign": {"agree": 2, "disagree": 0}, "on_each_pair's_order": {"agree": 0, "disagree": 0, "too_close_to_tell": 1}}, "r²SCAN+rVV10 against rev-vdW-DF2": {"on_each_member's_sign": {"agree": 2, "disagree": 0}, "on_each_pair's_order": {"agree": 1, "disagree": 0}, "mean_difference": 0.25, "mean_absolute_difference_as_percent_of_the_mean_size": 13.4, "mean_absolute_difference_in_changes_between_members_as_percent_of_their_mean_size": 23.5}, "optB88-vdW against rev-vdW-DF2": {"on_each_member's_sign": {"agree": 2, "disagree": 0}, "on_each_pair's_order": {"agree": 1, "disagree": 0}, "mean_difference": -0.15, "mean_absolute_difference_as_percent_of_the_mean_size": 8.1, "mean_absolute_difference_in_changes_between_members_as_percent_of_their_mean_size": 23.5}, "RPBE against rev-vdW-DF2": {"on_each_member's_sign": {"agree": 2, "disagree": 0}, "on_each_pair's_order": {"agree": 0, "disagree": 0, "too_close_to_tell": 1}, "mean_difference": -0.09, "mean_absolute_difference_as_percent_of_the_mean_size": 8.6, "mean_absolute_difference_in_changes_between_members_as_percent_of_their_mean_size": 94.1}}}]}